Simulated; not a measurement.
{"formula": "K2ThO3", "space_group": "C2/m", "property": "relaxed structure and formation energy", "method": {"name": "r²SCAN", "program": "our DFT code", "known_error": "On oxides and halides in our tests, it missed measured formation enthalpies by 0.07 eV per atom and volumes by 1% on average. Its competing phases and elements may have used any of our builds. Put on one zero, their energies agreed within 0.13 meV per atom in nine of ten, but about one magnetic run in fifty ended in another state."}, "notes": ["A learned potential took the relaxation's first steps, and DFT finished it. No distortion of lower symmetry was looked for, except any that an order of spins or orbitals brings, so the crystal may be unstable against one.", "The values with spin–orbit coupling rest on a further run, with no atom moved. All the others leave it out. In our tests on ThN and ThTe, the coupling raised the formation energy by 0.01 eV per atom in our DFT code, but by 0.06 and 0.03 in VASP.", "The hull is built from a list of measured and predicted phases of these elements, in the same method. Most of those were relaxed by a learned potential and then loosely by DFT, which in a few left the potential's cell as it was.", "In our tests the cohesive energies of Th to Cm missed by up to 1 eV per atom.", "A label such as K1 counts that element's sites, in the structure's order.", "The formation energy is relative to bcc K, fcc Th and O₂ molecules.", "Thorium has no stable isotope, so this crystal is radioactive.", "The gap in r²SCAN is typically 20 to 30% too narrow, by our tests.", "With spin–orbit coupling a gap in r²SCAN is usually too narrow, so it needn't be nearer the real one than the gap without."], "structure": {"cell": {"a": 6.428, "b": 11.089, "c": 6.632, "beta": 109.3}, "sites": [["K", "2a", 0, 0, 0], ["K", "2d", 0, 0.5, 0.5], ["K", "4g", 0, 0.3436, 0], ["Th", "4h", 0, 0.1673, 0.5], ["O", "4i", 0.1851, 0, 0.6974], ["O", "8j", 0.2403, 0.1918, 0.3024]], "relaxed_in": "r²SCAN", "before_relaxation": {"source": "a calculated one from the Alexandria database", "space_group": "C2/m", "cell": {"a": 6.465, "b": 11.158, "c": 6.724, "beta": 109.26}, "sites": [["K", "2a", 0, 0, 0], ["K", "2d", 0, 0.5, 0.5], ["K", "4g", 0, 0.3418, 0], ["Th", "4h", 0, 0.1673, 0.5], ["O", "4i", 0.1823, 0, 0.6964], ["O", "8j", 0.2397, 0.1929, 0.3044]]}}, "values": {"formation_energy_eV_per_atom": -2.812, "energy_above_hull_meV_per_atom": 0, "cohesive_energy_eV_per_atom": 5.51, "band_gap_eV": 4.36, "gap_is_direct": true, "least_direct_gap_eV": 4.36, "density_g_per_cm3": 5.33, "volume_Å3_per_atom": 18.59, "magnetic_order": "none", "formation_energy_with_spin_orbit_eV_per_atom": -2.813, "band_gap_with_spin_orbit_eV": 4.18, "least_direct_gap_with_spin_orbit_eV": 4.18, "dimensions_of_bonding": 3, "is_polar": false, "nearest_neighbours_Å": {"Th–O": 2.34, "K–O": 2.65}, "neighbours": {"K1": "6 O (2 at 2.65 and 4 at 2.98 Å, the nearest two 180° apart) [KO₆ octahedron, uneven bonds, angles 76 to 104°]", "K2": "6 O at 2.75 Å [KO₆ octahedron, angles 79 to 101°]", "K3": "6 O (2 at 2.68, 2 at 2.91 and 2 at 3.03 Å) [KO₆ octahedron, uneven bonds, angles 74 to 107°]", "Th": "6 O (2 at 2.34 and 4 at 2.35 Å) [ThO₆ octahedron, angles 76 to 96°]", "O1": "2 Th at 2.35 Å (104° apart) and 4 K (1 at 2.65, 1 at 2.75 and 2 at 2.91 Å)", "O2": "2 Th at 2.34 and 2.35 Å (104° apart) and 4 K at 2.68 to 3.03 Å"}, "shortest_distances_of_other_pairs_Å": {"K–K": 3.47, "K–Th": 3.69, "Th–Th": 3.7}, "lowest_mixture_of_other_formulas": [{"formula": "K4ThO4", "space_group": "C2/m", "share_of_atoms": 0.75, "formation_energy_eV_per_atom": -2.238, "structure_is_from": "Alexandria"}, {"formula": "ThO2", "space_group": "Fm-3m", "share_of_atoms": 0.25, "formation_energy_eV_per_atom": -4.194, "structure_is_from": "the Materials Project"}], "energy_above_that_mixture_meV_per_atom": -85}, "measured": ["Measured on K2ThO3 (monoclinic, Li2TiO3 type, C2/c): density 5.4 g/cm³ (experimental density)."], "notes_on_the_results": {"notes": ["Through its 6 O, Th shares edges with 3 Th. That count leaves out K.", "Another structure of this formula, one from the Materials Project in space group C2/c, is level with the crystal, and has nearly the same volume.", "No moments survive from a start with parallel spins.", "The band gap is direct, at Γ."]}, "run_times": {"relaxation_and_ground_state": ["The learned potential PET-MAD, first guess at the structure, which DFT may not use (12 atoms): 12 s on 4 vCPUs (AMD EPYC).", "Our DFT code, r²SCAN single point, 3 runs (12 atoms): from 10 s (3×3×3 k-mesh) to 25 s (192 k-points) on 4 vCPUs (Intel Xeon), summing to 46 s.", "Our DFT code, r²SCAN relaxation (12 atoms, 36 k-points, 5 steps): 23 s on 4 vCPUs (Intel Xeon).", "Our DFT code, r²SCAN single point with band energies (12 atoms, 36 k-points, bands at 107 k-points): 10 s on 16 vCPUs (Intel Xeon).", "Our DFT code, r²SCAN single point with band energies (12 atoms, 36 k-points, bands at 21 k-points): 11 s on 4 vCPUs (Intel Xeon).", "Our DFT code, r²SCAN+SOC single point with band energies, 2 runs (12 atoms, 3×3×3 k-mesh): 11 s (with a search for the band edges over many further k-points) and 12 s (bands at 8 k-points) on 16 vCPUs (Intel Xeon).", "Together these used 15 vCPU-minutes."]}}